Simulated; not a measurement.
{"formula": "Ti3FeRh4", "space_group": "C2/m", "property": "relaxed structure and formation energy", "method": {"name": "r²SCAN", "program": "dft", "known_error": "On magnetic metals in our tests, it missed measured formation enthalpies by 0.08 eV per atom and volumes by 2% on average. Its competing phases and elements may have used any of our builds. Put on one zero, their energies agreed within 0.13 meV per atom in nine of ten, but about one magnetic run in fifty ended in another state."}, "notes": ["A learned potential took the relaxation's first steps, and DFT finished it. No distortion of lower symmetry was looked for, except any that an order of spins or orbitals brings, so the crystal may be unstable against one.", "The hull is built from a list of measured and predicted phases of these elements, in the same method. Most of those were relaxed by a learned potential and then loosely by DFT, which in a few left the potential's cell as it was.", "In our tests the cohesive energies of 22 transition metals missed by 0.4 eV per atom on average, and a compound carries its elements' errors in proportion.", "The states at the Fermi level are averaged over about 0.1 eV.", "A label such as Ti1 counts that element's sites, in the structure's order.", "The formation energy is relative to ω-Ti (lower in r²SCAN than its usual form), ferromagnetic bcc Fe and fcc Rh.", "Our list of phases has no other structure of this formula, so none was compared.", "r²SCAN puts the magnetic metals Cr, Fe and Co too low in energy beside many of their compounds, so one that has been made can seem unstable, most of all where that element is among its competing phases. In our tests, the formation energies of CoSb, Co₂P, Zr₂Co, HfCo₂, FeGe, FeSi and Cr₃Si lay about 0.1 to 0.2 eV per atom above measured ones, but those of Pt's alloys with Cr or Fe (CrPt₃, FePt, FePt₃ and Fe₃Pt) lay about as far below.", "r²SCAN can give a metal moments that are too large, or that the real one lacks, and can choose the wrong order."], "caution": "Some of these results are doubtful; see the notes after them.", "structure": {"cell": {"a": 7.944, "b": 4.131, "c": 7.835, "beta": 117.18}, "sites": [["Ti", "2a", 0, 0, 0], ["Ti", "4i", 0.2175, 0, 0.7251], ["Fe", "2d", 0, 0.5, 0.5], ["Rh", "4i", 0.1359, 0, 0.3642], ["Rh", "4i", 0.3838, 0, 0.116]], "relaxed_in": "r²SCAN", "before_relaxation": {"source": "a calculated one from the Alexandria database", "space_group": "R-3m", "cell": {"a": 4.338, "c": 21.46}, "sites": [["Ti", "3a", 0, 0, 0], ["Ti", "6c", 0, 0, 0.2405], ["Fe", "3b", 0, 0, 0.5], ["Rh", "6c", 0, 0, 0.1171], ["Rh", "6c", 0, 0, 0.3714]]}}, "values": {"formation_energy_eV_per_atom": -0.71, "energy_above_hull_meV_per_atom": 26, "cohesive_energy_eV_per_atom": 5.77, "band_gap_eV": 0.0, "states_at_fermi_level_per_eV_per_atom": 0.63, "unenhanced_sommerfeld_coefficient_mJ_per_K2_per_mol_of_atoms": 1.49, "density_g_per_cm3": 8.87, "volume_Å3_per_atom": 14.3, "magnetic_order": "ferromagnetic", "kind_of_order_is_decided_in_this_method": false, "net_moment_μB_per_formula_unit": 3.22, "dimensions_of_bonding": 3, "is_polar": false, "nearest_neighbours_Å": {"Ti–Rh": 2.55, "Fe–Rh": 2.59}, "neighbours": {"Ti1": "8 Rh (2 at 2.55, 4 at 2.59 and 2 at 2.75 Å) and 6 Ti (4 at 3.09 and 2 at 3.32 Å)", "Ti2": "8 Rh at 2.56 to 2.82 Å, 2 Fe at 2.75 Å and 3 Ti (2 at 3.09 and 1 at 3.32 Å)", "Fe": "8 Rh (2 at 2.59, 2 at 2.71 and 4 at 2.76 Å) and 4 Ti at 2.75 Å [cuboctahedron]", "Rh1": "5 Ti at 2.55 to 2.62 Å, 3 Fe (1 at 2.59 and 2 at 2.76 Å) and 4 Rh (2 at 2.92 and 2 at 2.93 Å)", "Rh2": "7 Ti at 2.59 to 2.82 Å, 1 Fe at 2.71 Å and 5 Rh (2 at 2.92, 2 at 2.93 and 1 at 3.13 Å)"}, "lowest_mixture_of_other_formulas": [{"formula": "Ti3Rh4", "space_group": "P-1", "share_of_atoms": 0.875, "formation_energy_eV_per_atom": -0.841, "structure_is_from": "our own calculations"}, {"formula": "Fe", "share_of_atoms": 0.125}], "energy_above_that_mixture_meV_per_atom": 26}, "notes_on_the_results": {"notes": ["The crystal's relaxation began in space group R-3m with 8 atoms in the primitive cell, and didn't keep that symmetry.", "The magnetic order is undecided, since an order that lay near or below parallel spins in rougher runs has no final run on this structure."]}, "run_times": {"relaxation_and_ground_state": ["The learned potential PET-OMat, first guess at the structure, which DFT may not use (8 atoms): 6 s on 4 vCPUs (Intel Xeon).", "r²SCAN single point, 5 runs (8 atoms): from 9 s (500 k-points, light settings) to 17 s (784 k-points, spin-polarised, light settings) on 4 vCPUs (AMD EPYC), summing to 65 s.", "r²SCAN single point, 11 runs (spin-polarised): from 11 s (16 atoms, 256 k-points, light settings) to 64 s (32 atoms, 128 k-points, light settings) on 16 vCPUs (AMD EPYC), summing to 5.1 min.", "r²SCAN relaxation, 4 runs (spin-polarised): from 13 s (8 atoms, 392 k-points, 5 steps) to 48 s (16 atoms, 168 k-points, 9 steps) on 16 vCPUs (AMD EPYC), summing to 2.2 min.", "r²SCAN single point with band energies (8 atoms, 800 k-points, bands at 548 k-points, spin-polarised): 31 s on 16 vCPUs (AMD EPYC).", "Together these used 2.2 vCPU-hours."]}}